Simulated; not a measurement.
{"formula": "Nb4ZnSnC2", "space_group": "P-6m2", "property": "optical response and colour of a metal", "method": {"name": "r²SCAN", "program": "dft", "known_error": "In our tests on 21 metals, its reflectance near 633 nm missed the measured one by 4 percentage points in the median, but by 19 to 28 in copper, TiN and AuAl₂, and in an earlier test by 38 in VN."}, "notes": ["The spectrum is that of independent particles, without local fields or spin–orbit coupling. The free electrons' damping isn't calculated, but taken as 0.1 eV. The transitions between bands are smeared by 0.1 eV, and their lifetimes, which would smooth peaks and dips, are left out.", "A reflectance is a flat surface's at normal incidence, and the colour is that of its mirror reflection in daylight. They and ε are means over polarisations. The film is free-standing and has that mean ε, and the sunlight is AM1.5G. The sphere is far smaller than the wavelength, and a value for a range is a mean over photon energy. The dip is the lowest clear local minimum from 390 to 750 nm, and its place is only rough.", "The lowest plasmon is taken as the first energy at which ε₁ rises through zero with an ε₂ under 2, or under 5 if that zero is sharp. The strongest peak of energy loss can lie far higher. Over 8 eV ε₁ often grazes zero, so the plasmon can be many eV wide, and another zero could have counted. Its energy hasn't been tested against measurement."], "structure": {"cell": {"a": 3.196, "c": 13.741}, "sites": [["Nb", "2g", 0, 0, 0.3302], ["Nb", "2h", "1/3", "2/3", 0.159], ["Zn", "1a", 0, 0, 0], ["Sn", "1d", "1/3", "2/3", 0.5], ["C", "2i", "2/3", "1/3", 0.2424]], "relaxed_in": "r²SCAN", "starting_structure": "a calculated one from the Open Quantum Materials Database"}, "values": {"unscreened_plasma_energy_of_free_electrons_eV": 3.91, "least_unscreened_plasma_energy_over_polarisations_eV": 3.19, "polarisation_of_plasmon_and_onset": "across c", "lowest_plasmon_eV": 18.21, "interband_onset_eV": null, "reflectance_percent": {"450 nm": 45, "550 nm": 48, "633 nm": 50, "650 nm": 51}, "permittivity_at_633_nm": {"ε1": 1.6, "ε2": 17}, "dip_in_reflectance": {"wavelength_nm": 460, "reflectance_percent": 45}, "interband_ε2": {"0.5 eV": 69, "0.75 eV": 37, "1 eV": 42, "1.25 eV": 42, "1.5 eV": 24, "2 eV": 17, "3 eV": 16, "5 eV": 11}, "colour_CIELAB": {"L*": 75, "a*": 2, "b*": 2, "C*": 3}, "sunlight_absorbed_by_an_opaque_piece_percent": 43, "daylight_through_a_10_nm_film_percent": 27, "width_of_hyperbolic_range_eV": 0.0, "absorption_of_a_small_sphere_in_water_um2_per_um3": {"400 to 700 nm": 14, "700 to 1350 nm": 5.1}, "mean_interband_ε2_from_800_to_2500_nm": 40}, "ground_state": {"method": "r²SCAN", "program": "dft", "energy_above_hull_meV_per_atom": 57, "magnetic_order": "none"}, "notes_on_the_results": {"notes": ["The free electrons' plasma energy is 3.91 eV (4.2 across c and 3.2 along c). The plasmon is given for light polarised across c, where the crystal conducts best. That polarisation's ε₁ first rises through zero at 0.77 eV, but with an ε₂ of 39 that is too damped to count as a plasmon. The lowest zero that is sharp, or has little loss, is the plasmon at 18.21 eV.", "For light polarised across c, the ε₂ of the transitions between bands is already over 1 at 0.3 eV, the lowest energy that is looked at, so no onset is given. A clear window, in which it stays under 1 just above the plasmon, is looked for only where the plasmon lies under 5 eV.", "At 633 nm, by axis, ε is −0.59 + 17i across c and 6.0 + 18i along c. Depending on the polarisation, it reflects 51% across c and 48% along c, a contrast of 3 points.", "The absorption of a small sphere of it in water has no strong, clear peak between 0.5 and 5 eV, but rises to 37 μm² per μm³ by 5 eV. The sphere's plasmon needs ε₁ near −3.5 and a small ε₂.", "From 4.83 eV to 5.83 eV, ε₁ is negative for one polarisation and positive for another, and that is the widest of several such stretches. But to count as hyperbolic it has to be larger in size than ε₂ in both, and no such range is 0.05 eV wide. Within that stretch it comes nearest at 5.44 eV, where ε is −1.9 + 11i across c and 3.2 + 13i along c."]}, "run_times": {"this_property": ["r²SCAN single point with independent-particle optics (8 atoms, 784 k-points, 103 bands, k·p interpolation between the k-points): 73 s on 4 vCPUs (AMD EPYC)."]}}